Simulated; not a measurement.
{"formula": "Mg8Ir2Bi3", "space_group": "Cmmm", "property": "Bader charges", "method": {"name": "r²SCAN, with Bader's analysis of the density", "program": "our DFT code", "known_error": "In our tests on over 100 crystals, our DFT code's and VASP's mean charges of an element differed by 0.01 e in the median, and by about 0.3 e at most, in perchlorates, where our DFT code's match a calculation with all the electrons."}, "notes": ["Sites are numbered by element in the order of the structure's list, and are given only where an element's atoms differ by 0.05 e or more.", "A Bader charge is not an oxidation state: in a salt it's usually smaller, and in an alloy it also counts how the atoms share the space.", "Our own script averages the atoms' charges, and gives any maximum of the density on a bond between two like atoms of a non-metal or metalloid to those atoms.", "Electrons between the atoms, as in an electride, count as an atom's unless the density has a maximum there.", "The values leave out spin–orbit coupling."], "structure": {"cell": {"a": 9.099, "b": 13.946, "c": 4.701}, "sites": [["Mg", "4i", 0, 0.1826, 0], ["Mg", "4i", 0, 0.376, 0], ["Mg", "8q", 0.214, 0.1497, 0.5], ["Ir", "4j", 0, 0.2856, 0.5], ["Bi", "2c", 0.5, 0, 0.5], ["Bi", "4g", 0.1775, 0, 0]], "relaxed_in": "r²SCAN", "starting_structure": "a calculated one from the Alexandria database"}, "values": {"mean_charges_e": {"Mg": 1.5, "Ir": -3.82, "Bi": -1.44}, "charges_of_unlike_sites_e": {"Bi1": -1.02, "Bi2": -1.65}, "mean_basin_volumes_Å3": {"Mg": 7.7, "Ir": 51.9, "Bi": 44.4}}, "ground_state": {"method": "r²SCAN", "program": "our DFT code", "energy_above_hull_meV_per_atom": 125, "magnetic_order": "none"}, "notes_on_the_results": {"notes": ["The remaining notes are on the crystal's structure and ground state.", "Spin–orbit coupling takes the ground state's density of states at the Fermi level from 0.34 to 0.41 per eV per atom."]}, "run_times": {"this_property": ["Our DFT code, r²SCAN single point with Bader charges (13 atoms, 288 k-points): 16 s on 16 vCPUs (Intel Xeon)."]}}